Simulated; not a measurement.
{"formula": "La2AgAu2", "space_group": "P4/mbm", "property": "electric field gradients and quadrupole couplings", "method": {"name": "r²SCAN", "program": "dft", "known_error": "These runs use's own PAW data, which differ from the ground state's."}, "notes": ["The gradients are for atoms at rest. Vzz is the tensor's principal value of largest size. A coupling is the size of eQVzz/h, for the isotope's tabulated quadrupole moment Q (Stone, IAEA, INDC(NDS)-0833, 2021).", "Spin–orbit coupling is left out, which can move the gradients at and beside Au. In our tests it moved some heavy elements' by next to nothing, and Bi's in Bi₂Se₃ by over half."], "caution": "Some of these results are doubtful; see the notes after them.", "structure": {"cell": {"a": 8.058, "c": 4.02}, "sites": [["La", "4g", 0.1723, 0.6723, 0], ["Ag", "2b", 0, 0, 0.5], ["Au", "4h", 0.3715, 0.8715, 0.5]], "relaxed_in": "r²SCAN", "starting_structure": "a calculated one from the Open Quantum Materials Database"}, "values": {"sites": {"La": {"Vzz_1e21_V_per_m2": 3.84, "asymmetry": 0.08, "isotope": "139La", "quadrupole_coupling_size_MHz": 19.1, "highest_NQR_line_MHz": 4.1}, "Ag": {"Vzz_1e21_V_per_m2": 7.39, "asymmetry": 0.0}, "Au": {"Vzz_1e21_V_per_m2": 19.1, "asymmetry": 0.07, "Vzz_axis": "along c", "isotope": "197Au", "quadrupole_coupling_size_MHz": 252, "highest_NQR_line_MHz": 126}}}, "ground_state": {"method": "r²SCAN", "program": "dft", "energy_above_hull_meV_per_atom": 25, "magnetic_order": "none"}, "notes_on_the_results": {"notes": ["By Löwdin's projections in the DFT code, Au's d orbitals hold 9.57 electrons, and dxy + dx²−y² − (dxz + dyz)/2 − dz² is +0.02, with z along the axis of Vzz. These counts move charge from anions to cations, so they compare only between sites with like neighbours, and to about 0.03 electron. A positive imbalance makes Vzz more positive, but uneven p orbitals, which aren't counted, often outweigh it.", "The gradient at Au is less sure than the known error says. Those of linear gold(I) were 11 to 38% too small, and those of square-planar gold(III) up to 1.9 mm/s off, most of all where the measured one is near zero.", "At La and Ag, a coarser mesh of k-points may change the gradient by up to a quarter, or by 0.04 × 10²¹ V/m² where it is small."]}, "run_times": {"this_property": ["r²SCAN single point with electric field gradients (10 atoms, 1,400 k-points): 3.5 min on 4 vCPUs (Intel Xeon).", "r²SCAN single point with electric field gradients on a coarser k-mesh as a check (10 atoms, 704 k-points): 75 s on 4 vCPUs (Intel Xeon).", "r²SCAN single point (10 atoms, 350 k-points): 46 s on 4 vCPUs (Intel Xeon).", "Together these used 22 vCPU-minutes."]}}